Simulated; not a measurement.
{"formula": "Ni3Cu2Ge", "space_group": "Cmmm", "property": "optical response and colour of a metal", "method": {"name": "r²SCAN", "program": "dft", "known_error": "In our tests on 21 metals, its reflectance near 633 nm missed the measured one by 4 percentage points in the median, but by 19 to 28 in copper, TiN and AuAl₂, and in an earlier test by 38 in VN."}, "notes": ["The spectrum is that of independent particles, without local fields or spin–orbit coupling. The free electrons' damping isn't calculated, but taken as 0.1 eV. The transitions between bands are smeared by 0.1 eV, and their lifetimes, which would smooth peaks and dips, are left out.", "A reflectance is a flat surface's at normal incidence, and the colour is that of its mirror reflection in daylight. They and ε are means over polarisations. The film is free-standing and has that mean ε, and the sunlight is AM1.5G. The sphere is far smaller than the wavelength, and a value for a range is a mean over photon energy.", "r²SCAN puts the filled d bands of Cu too high, so any transitions from them begin too low, in a true metal by some tenths of an eV.", "The lowest plasmon is taken as the first energy at which ε₁ rises through zero with an ε₂ under 2, or under 5 if that zero is sharp. The strongest peak of energy loss can lie far higher. Over 8 eV ε₁ often grazes zero, so the plasmon can be many eV wide, and another zero could have counted. Its energy hasn't been tested against measurement."], "structure": {"cell": {"a": 3.696, "b": 10.877, "c": 3.345}, "sites": [["Ni", "2a", 0, 0, 0], ["Ni", "4i", 0, 0.3371, 0], ["Cu", "4j", 0, 0.1712, 0.5], ["Ge", "2c", 0.5, 0, 0.5]], "relaxed_in": "r²SCAN", "starting_structure": "a calculated one from the Alexandria database"}, "values": {"unscreened_plasma_energy_of_free_electrons_eV": 5.03, "least_unscreened_plasma_energy_over_polarisations_eV": 3.82, "polarisation_of_plasmon_and_onset": "along c", "lowest_plasmon_eV": 16.93, "interband_onset_eV": null, "reflectance_percent": {"450 nm": 53, "550 nm": 63, "633 nm": 64, "650 nm": 64}, "permittivity_at_633_nm": {"ε1": -8.5, "ε2": 21}, "interband_ε2": {"0.5 eV": 65, "0.75 eV": 41, "1 eV": 33, "1.25 eV": 32, "1.5 eV": 28, "2 eV": 20, "3 eV": 10, "5 eV": 8.0}, "plasmonic_quality_−ε1/ε2_at_633_nm": 0.4, "colour_CIELAB": {"L*": 83, "a*": -1, "b*": 8, "C*": 8}, "sunlight_absorbed_by_an_opaque_piece_percent": 36, "daylight_through_a_10_nm_film_percent": 25, "width_of_hyperbolic_range_eV": 0.0, "absorption_of_a_small_sphere_in_water_um2_per_um3": {"400 to 700 nm": 19, "700 to 1350 nm": 4.4}, "mean_interband_ε2_from_800_to_2500_nm": 37}, "ground_state": {"method": "r²SCAN", "program": "dft", "energy_above_hull_meV_per_atom": 58, "magnetic_order": "none"}, "notes_on_the_results": {"notes": ["The free electrons' plasma energy is 5.03 eV (3.8 along a, 4.3 along b and 6.5 along c). The plasmon is given for light polarised along c, where the crystal conducts best. That polarisation's ε₁ first rises through zero at 3.95 eV, but with an ε₂ of 6.0 that is too damped to count as a plasmon. The lowest zero that is sharp, or has little loss, is the plasmon at 16.93 eV.", "Up to 8 eV, the mean ε₂ of the transitions between bands has a local peak of 9.7 at 5.7 eV. For light polarised along c, the ε₂ of the transitions between bands is already over 1 at 0.3 eV, the lowest energy that is looked at, so no onset is given. A clear window, in which it stays under 1 just above the plasmon, is looked for only where the plasmon lies under 5 eV.", "At 633 nm, depending on the polarisation, it reflects 60% along a, 62% along b and 69% along c, a contrast of 9 points.", "Between 0.5 and 5 eV, a small sphere of it in water absorbs with its most prominent peak at 3.96 eV, where its cross-section for each volume is 51 μm² per μm³ and ε is 0.05 + 6.0i for the polarisation that absorbs most. The sphere's plasmon needs ε₁ near −3.5 and a small ε₂.", "From 5.54 eV to 5.72 eV, ε₁ is negative for one polarisation and positive for another, and that is the widest of several such stretches. But to count as hyperbolic it has to be larger in size than ε₂ in both, and no such range is 0.05 eV wide. Within that stretch it comes nearest at 5.64 eV, where ε is 1.1 + 9.7i along a, 0.76 + 9.5i along b and −1.1 + 9.8i along c."]}, "run_times": {"this_property": ["r²SCAN single point with independent-particle optics (6 atoms, 864 k-points, 432-point k-mesh for the optics, 93 bands, k·p interpolation between the k-points): 38 s on 4 vCPUs (AMD EPYC)."]}}